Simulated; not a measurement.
{"material": "amorphous Si₅₃Al₄₁Ti₆ oxynitride with 26% N", "family": "silicate, aluminate and oxynitride glasses", "design": {"Al": 41, "Mg": 0, "Sr": 0, "La": 0, "Y": 0, "Sc": 0, "Ta": 0, "Ti": 6, "nitrogen": 26}, "nominal_atomic_percent": {"Si": 20.48, "Al": 15.84, "Ti": 2.32, "O": 45.41, "N": 15.96}, "method": "A learned potential (a NEP fitted to r²SCAN) cooled 16 melts of about 400 atoms from 3784 K at 7 K/ps in LAMMPS. Anions were kept from pairing in the melts, and any percentage of N in the name is of the anions. The densities and neighbours are the potential's, at 300 K, over the 16 that stayed amorphous. The mean coordination counts the anions around a cation, which lie within 2.4 Å of Al, 2.1 Å of Si and 2.55 Å of Ti, or 0.1 Å more for nitrogen. The neighbours are counted in the same way. The rest are means over small cells, which the potential quenched faster. r²SCAN in the DFT code relaxed the atoms without spin, in a cell whose volume the potential had set, and HSE06 was run on the result. A gap lies between a cell's highest filled and lowest empty levels at Γ, so tail and defect states count. The formation energy is from the elements' crystals and O₂ and N₂ molecules, with no correction. The quench is many orders of magnitude faster than any real melt's, and the glass has no hydrogen or pores, so a deposited film may be denser or lighter. This composition may crystallise, unmix or lose nitrogen when it is really melted.", "check_against_measurements": {"summary": "This method's density was compared with 56 measurements on bulk silicate, aluminate and oxynitride glasses, of which 23 were new after the potential's last refit. It was 4% low on average and 11% low at worst, in the only glass with Ta, and a change between two glasses was off by 3.7% (root mean square). Only one glass had Ti, and every one with nitrogen also had Mg, Sr, Sc, Y or La. The number density is the same quantity over the known mean mass, so it has the same errors. No deposited film was compared, and nor was any gap, formation energy or coordination number.", "properties": {"density": {"bar": "met", "least_change_taken_as_resolved": "8%"}, "number density": {"bar": "met", "least_change_taken_as_resolved": "8%"}}}, "density_g_per_cm3": {"mean": 2.757, "standard_error": 0.008}, "atoms_per_nm3": {"mean": 80.455, "standard_error": 0.236}, "mean_coordination": {"mean": 4.164, "standard_error": 0.009}, "formation_energy_ev_per_atom": {"mean": -2.444, "standard_error": 0.007}, "r2scan_gap_ev": {"mean": 2.372, "standard_error": 0.199}, "hse06_gap_ev": {"mean": 3.563, "standard_error": 0.198}, "each_glass_density_g_per_cm3": [2.768, 2.739, 2.807, 2.781, 2.722, 2.754, 2.731, 2.704, 2.803, 2.739, 2.751, 2.802, 2.786, 2.763, 2.719, 2.735], "neighbours": {"Al": {"O": {"number": 3.246, "distance_angstrom": 1.827}, "N": {"number": 1.036, "distance_angstrom": 1.894}}, "Si": {"O": {"number": 2.523, "distance_angstrom": 1.645}, "N": {"number": 1.48, "distance_angstrom": 1.725}}, "Ti": {"O": {"number": 3.122, "distance_angstrom": 1.961}, "N": {"number": 1.649, "distance_angstrom": 2.0}}}, "small_cells": {"asked": 6, "relaxed": 6, "with_hse06": 6, "whose_relaxation_ended_early": 0, "with_crystalline_order": 0}, "run_times": ["a learned potential's quench at 7 K/ps in LAMMPS, 4 melts to a run, 4 runs (399 to 401 atoms): 4,850 to 5,254 s each on 4 vCPUs (AMD EPYC).", "a learned potential's quench of 6 small cells in LAMMPS (80 atoms): 336 s on 4 vCPUs (AMD EPYC).", "r²SCAN relaxation, 6 runs (80 to 83 atoms): 13 to 75 s each on 16 vCPUs (AMD EPYC, Intel Xeon).", "r²SCAN single point, 6 runs (80 to 83 atoms): 6 to 19 s each on 16 vCPUs (AMD EPYC, Intel Xeon).", "HSE06 single point, 6 runs (80 to 83 atoms): 13 to 25 s each on 16 vCPUs (AMD EPYC, Intel Xeon)."]}